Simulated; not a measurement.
{"formula": "NaFe2I8", "space_group": "C2/m", "property": "Bader charges", "method": {"name": "r²SCAN+U+rVV10 (U = 2.5 eV on Fe), with Bader's analysis of the density", "program": "our DFT code", "known_error": "In our tests on over 100 crystals, our DFT code's and VASP's mean charges of an element differed by 0.01 e in the median, and by about 0.3 e at most, in perchlorates, where our DFT code's match a calculation with all the electrons."}, "notes": ["Sites are numbered by element in the order of the structure's list, and are given only where an element's atoms differ by 0.05 e or more.", "A Bader charge is not an oxidation state: in a salt it's usually smaller, and in an alloy it also counts how the atoms share the space.", "Our own script averages the atoms' charges, and gives any maximum of the density on a bond between two like atoms of a non-metal or metalloid to those atoms.", "Electrons between the atoms, as in an electride, count as an atom's unless the density has a maximum there.", "The values leave out spin–orbit coupling.", "The remaining notes are on the crystal's structure and ground state.", "r²SCAN+U+rVV10 can choose the wrong magnetic order, or give one to a crystal that really has none."], "caution": "The crystal's structure or ground state is in some doubt; see the notes after the results.", "values": {"mean_charges_e": {"Na": 0.86, "Fe": 1.13, "I": -0.39}, "charges_of_unlike_sites_e": {"I1": -0.38, "I2": -0.31, "I3": -0.44}, "mean_basin_volumes_Å3": {"Na": 9.9, "Fe": 13.9, "I": 49.2}}, "structure": {"cell": {"a": 15.545, "b": 7.813, "c": 7.136, "beta": 92.81}, "sites": [["Na", "2a", 0, 0, 0], ["Fe", "4i", 0.1679, 0, 0.6226], ["I", "4i", 0.1741, 0, 0.263], ["I", "4i", 0.3223, 0, 0.7607], ["I", "8j", 0.0856, 0.2593, 0.7346]], "relaxed_in": "r²SCAN+U+rVV10 (U = 2.5 eV on Fe)", "starting_structure": "a calculated one from the Alexandria database"}, "ground_state": {"method": "r²SCAN+U+rVV10", "program": "our DFT code", "energy_above_hull_meV_per_atom": 125, "magnetic_order": "antiferromagnetic"}, "notes_on_the_results": {"notes": ["The remaining notes are on the crystal's structure and ground state.", "The crystal's relaxation moved far from the starting structure.", "The ground state's Fermi level lies about 0.4 eV below a gap of about 0.8 eV, with 2 holes between them for every 22 atoms.", "The crystal comes out as a metal with its U, which suits insulators: a U favours moments, and an order of charges or orbitals that would open a gap can be missed."]}, "run_times": {"this_property": ["Our DFT code, r²SCAN+U+rVV10 single point with Bader charges (22 atoms, 144 k-points, spin-polarised): 3.9 min on 16 vCPUs (Intel Xeon)."]}}